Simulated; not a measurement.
{"formula": "Ni6Rh2Zn", "space_group": "C2/m", "property": "band gap", "method": {"name": "HSE06, without phonons or spin–orbit coupling", "program": "dft", "known_error": "In our tests HSE06 closed several narrow gaps, of up to 0.3 eV, and an optical one of 0.75 eV. A zero can also be false where the real crystal has a lower symmetry."}, "notes": ["The remaining notes are on the crystal's structure and ground state.", "r²SCAN can give a metal moments that are too large, or that the real one lacks, and can choose the wrong order."], "caution": "The crystal's structure or ground state is in some doubt; see the notes after the results.", "values": {"band_gap_eV": 0.0}, "structure": {"cell": {"a": 8.056, "b": 3.583, "c": 7.657, "beta": 108.72}, "sites": [["Ni", "4i", 0.0024, 0, 0.3397], ["Ni", "4i", 0.3353, 0, 0.1127], ["Ni", "4i", 0.3372, 0, 0.4451], ["Rh", "4i", 0.3276, 0, 0.7711], ["Zn", "2a", 0, 0, 0]], "relaxed_in": "r²SCAN", "starting_structure": "a calculated one from the Alexandria database"}, "ground_state": {"method": "r²SCAN", "program": "dft", "energy_above_hull_meV_per_atom": 41, "band_gap_eV": 0.0, "magnetic_order": "ferromagnetic"}, "notes_on_the_results": {"notes": ["Neither spin has a gap at the Fermi level in HSE06.", "The remaining notes are on the crystal's structure and ground state.", "The ground state leaves out spin–orbit coupling, which is strong on Rh, and can change or remove the moments, and with them the order and any gap."]}, "run_times": {"this_property": ["HSE06 single point with band energies (9 atoms, 144 k-points, bands at 15 k-points, spin-polarised): 73 s on 16 vCPUs (AMD EPYC).", "HSE06 single point (9 atoms, 144 k-points, spin-polarised): 42 s on 16 vCPUs (AMD EPYC).", "Together these used 31 vCPU-minutes."]}}